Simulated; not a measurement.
{"series": "the step X• + H₂O → X–OH + H (X is the site's own atom), at the dangling bonds in a stack of Si₄O₅N₂ on Si(001)", "what_changes": "the site", "about": "These values are gathered from the members' own records, and the series may have further members that aren't given here. A pair of members is compared in the methods that have both. The methods disagree on it if two put it in opposite orders, each by more than any stated margin, and it's otherwise too close to tell if one is within that margin. Signs are counted likewise. A percentage is null where the mean size is within the margin. Agreement between methods doesn't show that they're right.", "quantities": [{"quantity": "the reverse barrier, in eV", "methods_and_checks": ["Plane-wave PAW DFT, with waves that fade out about a cutoff of 510 eV and end at 561, the one k-point (¼, ¼, ¼) and 0.01 eV of Gaussian smearing. A learned potential proposed each route, and r²SCAN and HSE06 each relaxed its ends and its elastic band, unless a member's note says otherwise. The other hybrids are single points on HSE06's path, and the other functionals on r²SCAN's. Each member has its own lowest route, so the partner atoms can differ, as well as what the series changes. A route has a start and an end. Each is this route's own local minimum, with the reactants or the products side by side, and their lowest form can lie well under it. A site alone was relaxed once from the clean stack's structure, with no search for lower forms. Against 10 measured activation energies of H₂'s reaction with dangling bonds and of the H's loss, with zero-point terms, HSE06 was 0.35 eV off on average (16% of their size). That missed our marks, but beat predicting no change between like cases. The others' mean misses were: HISS 0.36 eV (17%), r²SCAN 0.39 eV (18%). At the Si and Ge of a channel, its barriers counted from H₂ in the gas were on average 0.33 eV too low (21%), and its energies to free an H atom 0.48 eV too high (18%). Some of the measured barriers count from H₂ dissolved in the oxide, which could move that first error by 0.1 eV (6%) either way. Those are all in Si, SiGe, SiC or SiO₂, and no other material's, passivant's or step's energy was checked."], "members": [{"member": "a dangling bond on Si, backed by three Si (a model of the Pb1 centre), at H122, 1.0 Å into the Si from interface 2, Si(001) under Si₄O₅N₂", "note": "In HSE06 and r²SCAN the step between the relaxed ends differs from its name, as Si2–O237 is bonded at both ends. In HSE06 and r²SCAN the H that is given off ends bonded to Si4 and Si10, and not as a free atom.", "HSE06": 0.47, "HISS": 0.56, "LC-ωPBE": 0.51, "r²SCAN": 0.53, "r²SCAN+rVV10": 0.5, "RPBE": 0.39}, {"member": "a dangling bond on Si, backed by two N and one O, at H148, 4.1 Å into the amorphous Si₄O₅N₂ from interface 1, Si(001) under Si₄O₅N₂", "note": "In HSE06 and r²SCAN the program warned that an end may lie above its minimum, which would make the barrier from it too low. In HSE06 the path passes a well of at least 0.67 eV, so it is more than one step, and only one of its tops was climbed. In HSE06 the path dips at least 0.47 eV under its end on that side of the top, so the barrier from that dip is higher. In r²SCAN the path passes a well of at least 0.75 eV, so it is more than one step, and only one of its tops was climbed. In r²SCAN the path dips at least 0.66 eV under its end on that side of the top, so the barrier from that dip is higher.", "HSE06": 0.78, "HISS": 0.98, "LC-ωPBE": 0.91, "r²SCAN": 0.74, "r²SCAN+rVV10": 0.75, "RPBE": 0.49}, {"member": "a dangling bond on Si, backed by two N and one O, at H150, 1.9 Å into the amorphous Si₄O₅N₂ from interface 1, Si(001) under Si₄O₅N₂", "note": "In HSE06 and r²SCAN the program warned that an end may lie above its minimum, which would make the barrier from it too low. In HSE06 the path passes a well of at least 0.67 eV, so it is more than one step, and only one of its tops was climbed. In HSE06 the path dips at least 0.25 eV under its start on that side of the top, so the barrier from that dip is higher. In r²SCAN the path passes a well of at least 0.36 eV, so it is more than one step, and only one of its tops was climbed. In r²SCAN the path dips at least 0.28 eV under its start on that side of the top, so the barrier from that dip is higher.", "HSE06": 0.7, "HISS": 0.88, "LC-ωPBE": 0.99, "r²SCAN": 0.59, "r²SCAN+rVV10": 0.56, "RPBE": 0.5}], "agreement": {"margin": 0.05, "all methods": {"on_each_member's_sign": {"agree": 3, "disagree": 0}, "on_each_pair's_order": {"agree": 2, "disagree": 1}}, "HISS against HSE06": {"on_each_member's_sign": {"agree": 3, "disagree": 0}, "on_each_pair's_order": {"agree": 3, "disagree": 0}, "mean_difference": 0.157, "mean_absolute_difference_as_percent_of_the_mean_size": 24.1, "mean_absolute_difference_in_changes_between_members_as_percent_of_their_mean_size": 35.5}, "LC-ωPBE against HSE06": {"on_each_member's_sign": {"agree": 3, "disagree": 0}, "on_each_pair's_order": {"agree": 2, "disagree": 1}, "mean_difference": 0.153, "mean_absolute_difference_as_percent_of_the_mean_size": 23.6, "mean_absolute_difference_in_changes_between_members_as_percent_of_their_mean_size": 80.6}, "r²SCAN against HSE06": {"on_each_member's_sign": {"agree": 3, "disagree": 0}, "on_each_pair's_order": {"agree": 3, "disagree": 0}, "mean_difference": -0.03, "mean_absolute_difference_as_percent_of_the_mean_size": 10.8, "mean_absolute_difference_in_changes_between_members_as_percent_of_their_mean_size": 54.8}, "r²SCAN+rVV10 against HSE06": {"on_each_member's_sign": {"agree": 3, "disagree": 0}, "on_each_pair's_order": {"agree": 3, "disagree": 0}, "mean_difference": -0.0467, "mean_absolute_difference_as_percent_of_the_mean_size": 10.3, "mean_absolute_difference_in_changes_between_members_as_percent_of_their_mean_size": 54.8}, "RPBE against HSE06": {"on_each_member's_sign": {"agree": 3, "disagree": 0}, "on_each_pair's_order": {"agree": 2, "disagree": 0, "too_close_to_tell": 1}, "mean_difference": -0.19, "mean_absolute_difference_as_percent_of_the_mean_size": 29.2, "mean_absolute_difference_in_changes_between_members_as_percent_of_their_mean_size": 67.7}}}, {"quantity": "the top's height over the separated reactants, with the site neutral, any molecule in the gas and any carrier at the band edge of Si, in eV", "methods_and_checks": ["Plane-wave PAW DFT, with waves that fade out about a cutoff of 510 eV and end at 561, the one k-point (¼, ¼, ¼) and 0.01 eV of Gaussian smearing. A learned potential proposed each route, and r²SCAN and HSE06 each relaxed its ends and its elastic band, unless a member's note says otherwise. The other hybrids are single points on HSE06's path, and the other functionals on r²SCAN's. Each member has its own lowest route, so the partner atoms can differ, as well as what the series changes. A route has a start and an end. Each is this route's own local minimum, with the reactants or the products side by side, and their lowest form can lie well under it. A site alone was relaxed once from the clean stack's structure, with no search for lower forms. Against 10 measured activation energies of H₂'s reaction with dangling bonds and of the H's loss, with zero-point terms, HSE06 was 0.35 eV off on average (16% of their size). That missed our marks, but beat predicting no change between like cases. The others' mean misses were: HISS 0.36 eV (17%), r²SCAN 0.39 eV (18%). At the Si and Ge of a channel, its barriers counted from H₂ in the gas were on average 0.33 eV too low (21%), and its energies to free an H atom 0.48 eV too high (18%). Some of the measured barriers count from H₂ dissolved in the oxide, which could move that first error by 0.1 eV (6%) either way. Those are all in Si, SiGe, SiC or SiO₂, and no other material's, passivant's or step's energy was checked."], "members": [{"member": "a dangling bond on Si, backed by three Si (a model of the Pb1 centre), at H122, 1.0 Å into the Si from interface 2, Si(001) under Si₄O₅N₂", "note": "In HSE06 and r²SCAN the step between the relaxed ends differs from its name, as Si2–O237 is bonded at both ends. In HSE06 and r²SCAN the H that is given off ends bonded to Si4 and Si10, and not as a free atom.", "HSE06": 1.28, "HISS": 1.34, "LC-ωPBE": 1.35, "r²SCAN": 1.07, "r²SCAN+rVV10": 0.86, "RPBE": 1.68}, {"member": "a dangling bond on Si, backed by two N and one O, at H150, 1.9 Å into the amorphous Si₄O₅N₂ from interface 1, Si(001) under Si₄O₅N₂", "note": "In HSE06 and r²SCAN the program warned that an end may lie above its minimum, which would make the barrier from it too low. In HSE06 the path passes a well of at least 0.67 eV, so it is more than one step, and only one of its tops was climbed. In HSE06 the path dips at least 0.25 eV under its start on that side of the top, so the barrier from that dip is higher. In r²SCAN the path passes a well of at least 0.36 eV, so it is more than one step, and only one of its tops was climbed. In r²SCAN the path dips at least 0.28 eV under its start on that side of the top, so the barrier from that dip is higher.", "HSE06": 0.44, "HISS": 0.47, "LC-ωPBE": 0.61, "r²SCAN": 0.12, "r²SCAN+rVV10": -0.11, "RPBE": 0.76}], "agreement": {"margin": 0.05, "all methods": {"on_each_member's_sign": {"agree": 1, "disagree": 1}, "on_each_pair's_order": {"agree": 1, "disagree": 0}}, "HISS against HSE06": {"on_each_member's_sign": {"agree": 2, "disagree": 0}, "on_each_pair's_order": {"agree": 1, "disagree": 0}, "mean_difference": 0.045, "mean_absolute_difference_as_percent_of_the_mean_size": 5.2, "mean_absolute_difference_in_changes_between_members_as_percent_of_their_mean_size": 3.6}, "LC-ωPBE against HSE06": {"on_each_member's_sign": {"agree": 2, "disagree": 0}, "on_each_pair's_order": {"agree": 1, "disagree": 0}, "mean_difference": 0.12, "mean_absolute_difference_as_percent_of_the_mean_size": 14.0, "mean_absolute_difference_in_changes_between_members_as_percent_of_their_mean_size": 11.9}, "r²SCAN against HSE06": {"on_each_member's_sign": {"agree": 2, "disagree": 0}, "on_each_pair's_order": {"agree": 1, "disagree": 0}, "mean_difference": -0.265, "mean_absolute_difference_as_percent_of_the_mean_size": 30.8, "mean_absolute_difference_in_changes_between_members_as_percent_of_their_mean_size": 13.1}, "r²SCAN+rVV10 against HSE06": {"on_each_member's_sign": {"agree": 1, "disagree": 1}, "on_each_pair's_order": {"agree": 1, "disagree": 0}, "mean_difference": -0.485, "mean_absolute_difference_as_percent_of_the_mean_size": 56.4, "mean_absolute_difference_in_changes_between_members_as_percent_of_their_mean_size": 15.5}, "RPBE against HSE06": {"on_each_member's_sign": {"agree": 2, "disagree": 0}, "on_each_pair's_order": {"agree": 1, "disagree": 0}, "mean_difference": 0.36, "mean_absolute_difference_as_percent_of_the_mean_size": 41.9, "mean_absolute_difference_in_changes_between_members_as_percent_of_their_mean_size": 9.5}}}, {"quantity": "the barrier from the start, in eV", "methods_and_checks": ["Plane-wave PAW DFT, with waves that fade out about a cutoff of 510 eV and end at 561, the one k-point (¼, ¼, ¼) and 0.01 eV of Gaussian smearing. A learned potential proposed each route, and r²SCAN and HSE06 each relaxed its ends and its elastic band, unless a member's note says otherwise. The other hybrids are single points on HSE06's path, and the other functionals on r²SCAN's. Each member has its own lowest route, so the partner atoms can differ, as well as what the series changes. A route has a start and an end. Each is this route's own local minimum, with the reactants or the products side by side, and their lowest form can lie well under it. A site alone was relaxed once from the clean stack's structure, with no search for lower forms. Against 10 measured activation energies of H₂'s reaction with dangling bonds and of the H's loss, with zero-point terms, HSE06 was 0.35 eV off on average (16% of their size). That missed our marks, but beat predicting no change between like cases. The others' mean misses were: HISS 0.36 eV (17%), r²SCAN 0.39 eV (18%). At the Si and Ge of a channel, its barriers counted from H₂ in the gas were on average 0.33 eV too low (21%), and its energies to free an H atom 0.48 eV too high (18%). Some of the measured barriers count from H₂ dissolved in the oxide, which could move that first error by 0.1 eV (6%) either way. Those are all in Si, SiGe, SiC or SiO₂, and no other material's, passivant's or step's energy was checked."], "members": [{"member": "a dangling bond on Si, backed by two N and one O, at H148, 4.1 Å into the amorphous Si₄O₅N₂ from interface 1, Si(001) under Si₄O₅N₂", "note": "In HSE06 and r²SCAN the program warned that an end may lie above its minimum, which would make the barrier from it too low. In HSE06 the path passes a well of at least 0.67 eV, so it is more than one step, and only one of its tops was climbed. In HSE06 the path dips at least 0.47 eV under its end on that side of the top, so the barrier from that dip is higher. In r²SCAN the path passes a well of at least 0.75 eV, so it is more than one step, and only one of its tops was climbed. In r²SCAN the path dips at least 0.66 eV under its end on that side of the top, so the barrier from that dip is higher.", "HSE06": 1.1, "HISS": 1.19, "LC-ωPBE": 1.07, "r²SCAN": 1.01, "r²SCAN+rVV10": 1.01, "RPBE": 1.01}, {"member": "a dangling bond on Si, backed by two N and one O, at H150, 1.9 Å into the amorphous Si₄O₅N₂ from interface 1, Si(001) under Si₄O₅N₂", "note": "In HSE06 and r²SCAN the program warned that an end may lie above its minimum, which would make the barrier from it too low. In HSE06 the path passes a well of at least 0.67 eV, so it is more than one step, and only one of its tops was climbed. In HSE06 the path dips at least 0.25 eV under its start on that side of the top, so the barrier from that dip is higher. In r²SCAN the path passes a well of at least 0.36 eV, so it is more than one step, and only one of its tops was climbed. In r²SCAN the path dips at least 0.28 eV under its start on that side of the top, so the barrier from that dip is higher.", "HSE06": 0.64, "HISS": 0.73, "LC-ωPBE": 0.85, "r²SCAN": 0.55, "r²SCAN+rVV10": 0.53, "RPBE": 0.62}], "agreement": {"margin": 0.05, "all methods": {"on_each_member's_sign": {"agree": 2, "disagree": 0}, "on_each_pair's_order": {"agree": 1, "disagree": 0}}, "HISS against HSE06": {"on_each_member's_sign": {"agree": 2, "disagree": 0}, "on_each_pair's_order": {"agree": 1, "disagree": 0}, "mean_difference": 0.09, "mean_absolute_difference_as_percent_of_the_mean_size": 10.3, "mean_absolute_difference_in_changes_between_members_as_percent_of_their_mean_size": 0.0}, "LC-ωPBE against HSE06": {"on_each_member's_sign": {"agree": 2, "disagree": 0}, "on_each_pair's_order": {"agree": 1, "disagree": 0}, "mean_difference": 0.09, "mean_absolute_difference_as_percent_of_the_mean_size": 13.8, "mean_absolute_difference_in_changes_between_members_as_percent_of_their_mean_size": 52.2}, "r²SCAN against HSE06": {"on_each_member's_sign": {"agree": 2, "disagree": 0}, "on_each_pair's_order": {"agree": 1, "disagree": 0}, "mean_difference": -0.09, "mean_absolute_difference_as_percent_of_the_mean_size": 10.3, "mean_absolute_difference_in_changes_between_members_as_percent_of_their_mean_size": 0.0}, "r²SCAN+rVV10 against HSE06": {"on_each_member's_sign": {"agree": 2, "disagree": 0}, "on_each_pair's_order": {"agree": 1, "disagree": 0}, "mean_difference": -0.1, "mean_absolute_difference_as_percent_of_the_mean_size": 11.5, "mean_absolute_difference_in_changes_between_members_as_percent_of_their_mean_size": 4.3}, "RPBE against HSE06": {"on_each_member's_sign": {"agree": 2, "disagree": 0}, "on_each_pair's_order": {"agree": 1, "disagree": 0}, "mean_difference": -0.055, "mean_absolute_difference_as_percent_of_the_mean_size": 6.3, "mean_absolute_difference_in_changes_between_members_as_percent_of_their_mean_size": 15.2}}}, {"quantity": "the reaction energy, in eV", "methods_and_checks": ["Plane-wave PAW DFT, with waves that fade out about a cutoff of 510 eV and end at 561, the one k-point (¼, ¼, ¼) and 0.01 eV of Gaussian smearing. A learned potential proposed each route, and r²SCAN and HSE06 each relaxed its ends and its elastic band, unless a member's note says otherwise. The other hybrids are single points on HSE06's path, and the other functionals on r²SCAN's. Each member has its own lowest route, so the partner atoms can differ, as well as what the series changes. A route has a start and an end. Each is this route's own local minimum, with the reactants or the products side by side, and their lowest form can lie well under it. A site alone was relaxed once from the clean stack's structure, with no search for lower forms. Against 10 measured activation energies of H₂'s reaction with dangling bonds and of the H's loss, with zero-point terms, HSE06 was 0.35 eV off on average (16% of their size). That missed our marks, but beat predicting no change between like cases. The others' mean misses were: HISS 0.36 eV (17%), r²SCAN 0.39 eV (18%). At the Si and Ge of a channel, its barriers counted from H₂ in the gas were on average 0.33 eV too low (21%), and its energies to free an H atom 0.48 eV too high (18%). Some of the measured barriers count from H₂ dissolved in the oxide, which could move that first error by 0.1 eV (6%) either way. Those are all in Si, SiGe, SiC or SiO₂, and no other material's, passivant's or step's energy was checked."], "members": [{"member": "a dangling bond on Si, backed by two N and one O, at H148, 4.1 Å into the amorphous Si₄O₅N₂ from interface 1, Si(001) under Si₄O₅N₂", "note": "In HSE06 and r²SCAN the program warned that an end may lie above its minimum, which would make the barrier from it too low. In HSE06 the path passes a well of at least 0.67 eV, so it is more than one step, and only one of its tops was climbed. In HSE06 the path dips at least 0.47 eV under its end on that side of the top, so the barrier from that dip is higher. In r²SCAN the path passes a well of at least 0.75 eV, so it is more than one step, and only one of its tops was climbed. In r²SCAN the path dips at least 0.66 eV under its end on that side of the top, so the barrier from that dip is higher.", "HSE06": 0.32, "HISS": 0.21, "LC-ωPBE": 0.16, "r²SCAN": 0.27, "r²SCAN+rVV10": 0.26, "RPBE": 0.52}, {"member": "a dangling bond on Si, backed by two N and one O, at H150, 1.9 Å into the amorphous Si₄O₅N₂ from interface 1, Si(001) under Si₄O₅N₂", "note": "In HSE06 and r²SCAN the program warned that an end may lie above its minimum, which would make the barrier from it too low. In HSE06 the path passes a well of at least 0.67 eV, so it is more than one step, and only one of its tops was climbed. In HSE06 the path dips at least 0.25 eV under its start on that side of the top, so the barrier from that dip is higher. In r²SCAN the path passes a well of at least 0.36 eV, so it is more than one step, and only one of its tops was climbed. In r²SCAN the path dips at least 0.28 eV under its start on that side of the top, so the barrier from that dip is higher.", "HSE06": -0.05, "HISS": -0.16, "LC-ωPBE": -0.14, "r²SCAN": -0.03, "r²SCAN+rVV10": -0.03, "RPBE": 0.12}], "agreement": {"margin": 0.05, "all methods": {"on_each_member's_sign": {"agree": 1, "disagree": 1}, "on_each_pair's_order": {"agree": 1, "disagree": 0}}, "HISS against HSE06": {"on_each_member's_sign": {"agree": 1, "disagree": 0, "too_close_to_tell": 1}, "on_each_pair's_order": {"agree": 1, "disagree": 0}, "mean_difference": -0.11, "mean_absolute_difference_as_percent_of_the_mean_size": 59.5, "mean_absolute_difference_in_changes_between_members_as_percent_of_their_mean_size": 0.0}, "LC-ωPBE against HSE06": {"on_each_member's_sign": {"agree": 1, "disagree": 0, "too_close_to_tell": 1}, "on_each_pair's_order": {"agree": 1, "disagree": 0}, "mean_difference": -0.125, "mean_absolute_difference_as_percent_of_the_mean_size": 67.6, "mean_absolute_difference_in_changes_between_members_as_percent_of_their_mean_size": 18.9}, "r²SCAN against HSE06": {"on_each_member's_sign": {"agree": 1, "disagree": 0, "too_close_to_tell": 1}, "on_each_pair's_order": {"agree": 1, "disagree": 0}, "mean_difference": -0.015, "mean_absolute_difference_as_percent_of_the_mean_size": 18.9, "mean_absolute_difference_in_changes_between_members_as_percent_of_their_mean_size": 18.9}, "r²SCAN+rVV10 against HSE06": {"on_each_member's_sign": {"agree": 1, "disagree": 0, "too_close_to_tell": 1}, "on_each_pair's_order": {"agree": 1, "disagree": 0}, "mean_difference": -0.02, "mean_absolute_difference_as_percent_of_the_mean_size": 21.6, "mean_absolute_difference_in_changes_between_members_as_percent_of_their_mean_size": 21.6}, "RPBE against HSE06": {"on_each_member's_sign": {"agree": 1, "disagree": 0, "too_close_to_tell": 1}, "on_each_pair's_order": {"agree": 1, "disagree": 0}, "mean_difference": 0.185, "mean_absolute_difference_as_percent_of_the_mean_size": 100.0, "mean_absolute_difference_in_changes_between_members_as_percent_of_their_mean_size": 8.1}}}]}